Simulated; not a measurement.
{"material": "amorphous Al₃₆Si₃₄Y₃₀ oxynitride with 11% N", "family": "silicate glasses and oxynitrides", "design": {"base": "Al", "second": "Y", "second_percent": 30, "third": "Si", "third_percent": 34, "fourth": null, "fourth_percent": 0, "nitrogen": 11}, "nominal_atomic_percent": {"Al": 13.94, "N": 6.74, "O": 54.54, "Si": 13.16, "Y": 11.61}, "method": "One cell of this glass, which learned potentials quenched from the melt and DFT then relaxed. One cell's values scatter about the glass's. Springs kept the hot anions from pairing. So fast a quench leaves more disorder than a real glass has, and the composition may really crystallise or unmix. VASP then calculated the cells in r²SCAN+rVV10 at one k-point, without spin. A cell counts as relaxed if no force is over 0.15 eV/Å. A learned potential proposes how the ions follow a strain or a field, and directions in which it slides are pinned. That can leave one cell's modulus a fifth too high. The moduli are Voigt's averages, an upper bound. Neighbours are counted within 1.32 times the cation's usual distance to its three nearest anions, and their means are over the cations. The mean bond length averages each kind of bond's median. The formation energy is from the elements' crystals and molecules, whose runs had their own cutoff and k-meshes, with no correction. The electrons' responses are plain r²SCAN's. The spectrum is of independent electrons on a finer mesh, with the empty bands raised by HSE06's shift. Tauc's line is fitted where α is 30,000 to 200,000 per cm, and no gap is given where it ends well below the cells' lowest transitions. The index is at 633 nm, from ε∞ in a finite field, with that spectrum's dispersion.", "check_against_measurements": {"summary": "Against measurements on dense films and bulk glasses of oxides and oxynitrides, this method's mean error, and its root-mean-square error in a change, were: density 1% low and 5% (45 cases); Young's modulus 18% low and 21% (29 cases); index 1% high and 3% (34 cases); dielectric constant κ 3% low and 37% (76 cases); Tauc gap 13% low and 23% (31 cases, and 1 with no value). Over amorphous materials of all sorts, they were 1% high and 2% for 50 bond lengths, and 1% high and 13% for 53 coordination numbers. No formation energy or thermal conductivity was compared.", "properties": {"density": {"bar": "met", "least_change_taken_as_resolved": "12%"}, "Young's modulus": {"bar": "missed, with an error in a change of 21% (23% among films), against a bar of 11% and 64% for predicting no change", "least_change_taken_as_resolved": "26%"}, "refractive index": {"bar": "missed, with an error in a change of 4.1% among films, against a bar of 3.5% and 19% for predicting no change", "least_change_taken_as_resolved": "7%"}, "dielectric constant κ": {"bar": "missed, with an error in a change of 37% (45% among films), against a bar of 15% and 90% for predicting no change", "least_change_taken_as_resolved": "57%"}, "Tauc gap": {"bar": "missed, with an error in a change of 23%, against a bar of 9% and 39% for predicting no change", "least_change_taken_as_resolved": "26%"}, "mean bond length": {"bar": "missed, with an error in a change of 2.7% among films, against a bar of 2% and 22% for predicting no change", "least_change_taken_as_resolved": "4%"}, "mean coordination number": {"bar": "missed, with an error in a change of 13% (15% among films), against a bar of 10% and 69% for predicting no change", "least_change_taken_as_resolved": "17%"}}}, "atoms_in_the_cell": {"Al": 14, "N": 6, "O": 56, "Si": 13, "Y": 12}, "density_g_per_cm3": 3.582, "youngs_modulus_gpa": 107.286, "mean_coordination": 4.949, "mean_bond_length_angstrom": 1.984, "formation_energy_ev_per_atom": -3.104, "bulk_modulus_gpa": 87.705, "shear_modulus_gpa": 41.387, "failures": [], "structure_from_the_learned_potential": {"cubic_cell_side_angstrom": 10.912, "positions_angstrom": {"Al": [[9.866, 5.632, 1.161], [1.605, 7.013, 0.156], [10.268, 4.638, 6.359], [8.116, 2.757, 7.903], [10.795, 0.441, 1.954], [5.541, 3.618, 9.824], [7.221, 8.002, 8.452], [7.109, 9.32, 4.381], [3.928, 4.948, 6.823], [10.448, 3.556, 3.394], [1.62, 6.915, 5.267], [7.91, 10.852, 1.766], [3.697, 2.479, 2.892], [5.298, 6.214, 9.225]], "N": [[9.504, 10.038, 2.129], [2.255, 5.317, 4.169], [8.44, 3.91, 6.355], [0.31, 3.593, 5.145], [7.078, 9.71, 7.661], [1.407, 0.413, 6.875]], "O": [[0.013, 5.048, 2.511], [6.891, 2.245, 4.423], [5.089, 5.414, 5.6], [8.47, 7.729, 6.757], [2.363, 8.872, 8.145], [2.336, 2.534, 4.007], [5.783, 8.292, 4.898], [4.698, 4.628, 8.355], [5.728, 2.686, 0.534], [7.257, 3.531, 9.222], [10.601, 0.615, 0.144], [8.499, 4.402, 1.034], [0.76, 10.688, 3.405], [8.75, 3.694, 3.737], [5.795, 7.558, 2.051], [7.394, 9.765, 0.487], [10.473, 4.59, 10.625], [8.78, 7.556, 9.342], [6.881, 5.682, 3.376], [8.025, 7.997, 3.567], [4.164, 2.431, 9.726], [1.145, 6.251, 9.481], [4.724, 0.137, 0.219], [0.002, 6.271, 5.98], [1.078, 8.618, 5.979], [6.75, 6.269, 8.039], [10.718, 2.177, 2.381], [3.224, 2.042, 1.3], [5.87, 5.24, 10.572], [7.981, 1.65, 1.535], [10.234, 5.07, 8.127], [8.596, 9.808, 5.224], [6.087, 10.826, 5.504], [2.893, 3.619, 6.304], [6.036, 7.833, 9.745], [0.822, 7.334, 3.581], [2.094, 0.172, 9.533], [4.661, 1.183, 3.546], [3.457, 9.83, 5.79], [0.299, 9.14, 9.631], [9.376, 1.516, 5.203], [9.865, 9.763, 7.542], [7.161, 1.495, 7.236], [2.339, 6.2, 1.58], [10.854, 7.116, 0.812], [6.8, 10.644, 3.202], [2.491, 8.599, 10.906], [9.468, 2.108, 8.831], [1.365, 3.448, 8.873], [4.552, 7.934, 7.107], [3.675, 6.89, 9.362], [4.716, 0.56, 7.688], [8.367, 6.852, 1.261], [3.328, 7.55, 4.69], [2.598, 6.327, 6.964], [4.708, 3.915, 2.918]], "Si": [[4.417, 1.697, 0.28], [6.187, 0.215, 7.197], [7.266, 7.014, 2.493], [6.041, 0.868, 4.19], [1.985, 3.836, 4.928], [2.024, 9.83, 6.564], [8.382, 2.748, 5.045], [3.255, 7.452, 7.959], [8.499, 9.413, 6.787], [4.324, 8.463, 5.556], [1.369, 5.979, 2.868], [0.498, 4.723, 9.263], [1.88, 9.532, 9.752]], "Y": [[2.977, 1.839, 8.055], [10.81, 0.457, 8.762], [10.546, 7.512, 7.885], [9.428, 2.496, 0.161], [7.151, 5.904, 5.877], [10.299, 8.995, 3.848], [5.363, 9.073, 0.419], [7.961, 5.5, 9.965], [6.872, 3.502, 2.269], [9.432, 8.809, 0.232], [4.51, 5.962, 3.457], [0.585, 1.251, 4.941]]}}, "structure_relaxed_by_dft": {"cubic_cell_side_angstrom": 10.895, "positions_angstrom": {"Al": [[9.864, 5.634, 1.162], [1.636, 7.005, 0.15], [10.238, 4.638, 6.351], [8.1, 2.753, 7.891], [10.782, 0.421, 1.954], [5.519, 3.617, 9.813], [7.219, 7.986, 8.437], [7.093, 9.313, 4.379], [3.926, 4.945, 6.81], [10.435, 3.547, 3.389], [1.617, 6.906, 5.265], [7.89, 10.83, 1.753], [3.674, 2.48, 2.876], [5.296, 6.208, 9.222]], "N": [[9.479, 10.02, 2.141], [2.249, 5.308, 4.17], [8.424, 3.896, 6.349], [0.304, 3.587, 5.146], [7.054, 9.693, 7.642], [1.411, 0.417, 6.86]], "O": [[0.028, 5.028, 2.5], [6.873, 2.24, 4.408], [5.08, 5.413, 5.585], [8.456, 7.726, 6.756], [2.378, 8.868, 8.147], [2.323, 2.531, 3.998], [5.794, 8.257, 4.916], [4.685, 4.635, 8.352], [5.688, 2.675, 0.54], [7.227, 3.515, 9.202], [10.579, 0.581, 0.145], [8.499, 4.394, 1.042], [0.769, 10.649, 3.393], [8.738, 3.681, 3.729], [5.789, 7.556, 2.047], [7.383, 9.744, 0.47], [10.454, 4.597, 10.604], [8.77, 7.542, 9.339], [6.87, 5.667, 3.357], [8.01, 7.982, 3.575], [4.14, 2.438, 9.702], [1.153, 6.243, 9.458], [4.68, 0.134, 0.207], [0.001, 6.265, 5.973], [1.089, 8.597, 5.986], [6.748, 6.251, 8.025], [10.702, 2.163, 2.375], [3.172, 2.049, 1.288], [5.878, 5.23, 10.568], [7.961, 1.646, 1.521], [10.198, 5.071, 8.119], [8.582, 9.801, 5.215], [6.08, 10.801, 5.48], [2.895, 3.614, 6.296], [6.019, 7.827, 9.717], [0.831, 7.322, 3.575], [2.091, 0.195, 9.522], [4.646, 1.189, 3.524], [3.471, 9.801, 5.793], [0.313, 9.118, 9.614], [9.356, 1.503, 5.192], [9.845, 9.759, 7.545], [7.161, 1.49, 7.203], [2.362, 6.192, 1.58], [10.866, 7.107, 0.812], [6.776, 10.619, 3.181], [2.504, 8.602, 0.0], [9.455, 2.126, 8.832], [1.342, 3.436, 8.842], [4.544, 7.899, 7.117], [3.661, 6.87, 9.378], [4.707, 0.571, 7.664], [8.377, 6.846, 1.272], [3.325, 7.532, 4.683], [2.588, 6.313, 6.959], [4.689, 3.91, 2.899]], "Si": [[4.371, 1.695, 0.271], [6.179, 0.213, 7.179], [7.263, 7.006, 2.487], [6.026, 0.862, 4.168], [1.977, 3.828, 4.93], [2.034, 9.817, 6.56], [8.36, 2.741, 5.04], [3.241, 7.429, 7.971], [8.483, 9.413, 6.779], [4.327, 8.427, 5.565], [1.376, 5.967, 2.86], [0.491, 4.722, 9.241], [1.886, 9.535, 9.743]], "Y": [[2.966, 1.853, 8.022], [10.791, 0.471, 8.74], [10.535, 7.513, 7.875], [9.444, 2.49, 0.185], [7.134, 5.93, 5.85], [10.272, 8.959, 3.846], [5.347, 9.06, 0.414], [7.976, 5.47, 9.933], [6.854, 3.5, 2.253], [9.433, 8.803, 0.236], [4.503, 5.957, 3.43], [0.582, 1.231, 4.917]]}}, "run_times": ["melt and quench on the learned potential PET-MAD-S 1.6 (with VASP's single points, to correct its pressure), 6 runs (98 to 101 atoms): 3,329 to 7,121 s each on 4 vCPUs (AMD EPYC, Intel Xeon).", "r²SCAN+rVV10 relaxation in VASP, 6 runs (98 to 101 atoms): 250 to 764 s each on 16 vCPUs (AMD EPYC, Intel Xeon).", "r²SCAN response to a field in VASP, 4 runs (98 to 101 atoms): 748 to 1,692 s each on 16 vCPUs (AMD EPYC, Intel Xeon).", "r²SCAN+rVV10 force constants in VASP, 4 runs (98 to 101 atoms): 542 to 1,120 s each on 16 vCPUs (AMD EPYC, Intel Xeon).", "r²SCAN+rVV10 elastic constants in VASP, 6 runs (98 to 101 atoms): 649 to 2,998 s each on 16 vCPUs (AMD EPYC).", "HSE06 levels in VASP, 4 runs (98 to 101 atoms): 140 to 505 s each on 16 vCPUs (AMD EPYC, Intel Xeon).", "r²SCAN optical spectrum in VASP, 4 runs (98 to 101 atoms): 486 to 562 s each on 16 vCPUs (AMD EPYC, Intel Xeon)."]}